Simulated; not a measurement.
{"formula": "RhTe2", "space_group": "P-3m1", "property": "relaxed structure and formation energy", "method": {"name": "r²SCAN+rVV10", "program": "dft", "known_error": "On layered crystals in our tests, it missed measured formation enthalpies by 0.08 eV per atom and volumes by 1.9% on average. Its competing phases and elements may have used any of our builds. Put on one zero, their energies agreed within 0.13 meV per atom in nine of ten, but about one magnetic run in fifty ended in another state."}, "notes": ["A learned potential took the relaxation's first steps, and DFT finished it. No distortion of lower symmetry was looked for, except any that an order of spins or orbitals brings, so the crystal may be unstable against one.", "The values with spin–orbit coupling rest on a further run, with no atom moved. All the others leave it out.", "The hull is built from a list of measured and predicted phases of these elements, in the same method. Most of those were relaxed by a learned potential and then loosely by DFT, which in a few left the potential's cell as it was.", "In our tests the cohesive energies of 22 transition metals missed by 0.4 eV per atom on average, and a compound carries its elements' errors in proportion.", "The states at the Fermi level are averaged over about 0.1 eV.", "The formation energy is relative to fcc Rh and trigonal Te.", "A real form can lie above another if it is made at high pressure or temperature. DFT can also misrank two forms, as r²SCAN puts rutile above anatase, and hcp Co above bcc."], "values": {"formation_energy_eV_per_atom": -0.441, "energy_above_hull_meV_per_atom": 38, "cohesive_energy_eV_per_atom": 4.05, "band_gap_eV": 0.0, "states_at_fermi_level_per_eV_per_atom": 0.53, "unenhanced_sommerfeld_coefficient_mJ_per_K2_per_mol_of_atoms": 1.25, "density_g_per_cm3": 8.26, "volume_Å3_per_atom": 23.99, "magnetic_order": "none", "formation_energy_with_spin_orbit_eV_per_atom": -0.44, "band_gap_with_spin_orbit_eV": 0.0, "states_at_fermi_level_with_spin_orbit_per_eV_per_atom": 0.5, "dimensions_of_bonding": 2, "is_polar": false, "nearest_neighbours_Å": {"Rh–Te": 2.65}, "neighbours": {"Rh": "6 Te at 2.65 Å [RhTe₆ octahedron, angles 84 to 96°]", "Te": "3 Rh at 2.65 Å"}, "shortest_distances_of_other_pairs_Å": {"Rh–Rh": 3.92}, "lowest_mixture_of_other_formulas": [{"formula": "Rh9Te16", "space_group": "P2/m", "share_of_atoms": 0.694, "formation_energy_eV_per_atom": -0.446, "structure_is_from": "the Materials Project"}, {"formula": "Rh3Te8", "space_group": "R-3", "share_of_atoms": 0.306, "formation_energy_eV_per_atom": -0.411, "structure_is_from": "the Materials Project"}], "energy_above_that_mixture_meV_per_atom": -6}, "measured": ["Measured at an unlisted temperature: a = 3.930 Å and c = 5.442 Å (Acta Chemica Scandinavica A 32, 209, 1978; COD 1538719). The relaxed volume is 1.1% smaller. Only the cell is compared, since that entry's coordinates are uncertain.", "Measured on RhTe2 (phase not stated): band gap 0 eV (a metal, no gap).", "Measured on RhTe2 (pyrite type, Pa-3): band gap 0 eV (a metal, no gap).", "Measured: density 8.26 g/cm³ (X-ray density).", "Measured on Te2Rh (Pa-3): volume 22.27 Å³/atom (diffraction)."], "structure": {"cell": {"a": 3.922, "c": 5.405}, "sites": [["Rh", "1a", 0, 0, 0], ["Te", "2d", "1/3", "2/3", 0.254]], "relaxed_in": "r²SCAN+rVV10", "before_relaxation": {"source": "a calculated one from the Materials Project", "space_group": "P-3m1", "cell": {"a": 3.938, "c": 5.513}, "sites": [["Rh", "1a", 0, 0, 0], ["Te", "2d", "1/3", "2/3", 0.2487]]}}, "notes_on_the_results": {"notes": ["Through its 6 Te, Rh shares edges with 6 Rh.", "The strongest bonds, judged by their lengths, form layers, and the shortest contact between those is Te–Te at 3.49 Å.", "The crystal lies 38 meV per atom above another structure of this formula, one built by analogy with a form of IrTe₂, in space group C2/m. That structure has a formation energy of −0.479 eV per atom and 23.8 Å³ per atom, and is listed with 9 atoms in its primitive cell. On its own mesh of k-points, that structure's gap is zero in r²SCAN+rVV10.", "The relaxed crystal is itself among the listed phases, one from the Materials Project, and the Materials Project or the COD lists a sample in its space group.", "No lower state came from starting with parallel spins."]}, "run_times": {"relaxation_and_ground_state": ["r²SCAN+rVV10 single point, 4 runs (3 atoms): from 4 s to 6 s (both of those: 486 k-points, spin-polarised, light settings) on 4 vCPUs (AMD EPYC), summing to 21 s.", "r²SCAN+rVV10 relaxation (3 atoms, 700 k-points, 6 steps): 11 s on 4 vCPUs (AMD EPYC).", "r²SCAN+rVV10 relaxation (3 atoms, 3,468 k-points, 5 steps): 12 s on 16 vCPUs (AMD EPYC).", "r²SCAN+rVV10 single point with band energies (3 atoms, 800 k-points, bands at 377 k-points): 10 s on 4 vCPUs (AMD EPYC).", "r²SCAN+rVV10 single point with density of states (3 atoms, 2,304 k-points): 12 s on 4 vCPUs (AMD EPYC).", "r²SCAN+rVV10+SOC single point with density of states (3 atoms, 2,304 k-points): 11 s on 16 vCPUs (AMD EPYC).", "Together these used 9.7 vCPU-minutes."]}}